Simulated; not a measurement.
{"formula": "V2RuIr", "space_group": "Cmcm", "property": "magnetocrystalline anisotropy and orbital moments", "method": {"name": "r²SCAN with spin–orbit coupling, in the projected form, by second variation, summed by tetrahedra, without the spins' canting", "program": "dft", "known_error": "On 20 ferromagnetic metals in our tests, given their measured structures and orders, it had the measured easy direction for 16 and the anisotropy constant within a factor of two for 10, but another order can reverse its sign. r²SCAN has no unique form for spins that can tilt. On 60 random magnets with small cells, in the DFT code but with smearing, older PAW data and coarser k-meshes, the spin–orbit part in its multicollinear form, which we trust less, differed from the projected form's by a median of 21%, and had the other sign for 6."}, "notes": ["With so heavy an element, second variation can be a third off a self-consistent result.", "The anisotropy is for 0 K, and includes the dipolar energy. We haven't tested the orbital moments against measurements.", "The remaining notes are on the crystal's structure and ground state.", "r²SCAN can give a metal moments that are too large, or that the real one lacks, and can choose the wrong order."], "values": {"anisotropy_constant_MJ_per_m3": 0.14, "anisotropy_energy_meV_per_magnetic_atom": 0.023, "easy_axis": "b", "hard_axis": "c", "direction_is_clear_of_the_k_point_error": true, "orbital_moments_μB": {"spins along b": {"V": 0.014, "Ru": -0.003, "Ir": -0.004}, "spins along a": {"V": 0.002, "Ru": 0.003, "Ir": 0.011}}}, "structure": {"cell": {"a": 5.788, "b": 6.605, "c": 5.676}, "sites": [["V", "8e", 0.2144, 0, 0], ["Ru", "4c", 0, 0.2808, 0.25], ["Ir", "4c", 0, 0.7187, 0.25]], "relaxed_in": "r²SCAN", "starting_structure": "a calculated one from the Alexandria database"}, "ground_state": {"method": "r²SCAN", "program": "dft", "energy_above_hull_meV_per_atom": 0, "magnetic_order": "antiferromagnetic"}, "notes_on_the_results": {"notes": ["In the calculated order, spins are parallel out to 3.31 Å, and opposed in all of the V–V pairs at 3.33 Å and in none at 3.77 Å. The real crystal's pattern can be another.", "Spin–orbit coupling is added to the collinear state by second variation. In r²SCAN the spin moments within atomic spheres are V ±0.73, Ru ±0.07 μB.", "The easiest direction is b. Spins along a cost 0.0234 meV per magnetic atom more, and along c, the hardest, 0.2175. The barrier between the first two is K = 0.138 MJ/m³, to within about 0.068 from the k-points and how they are summed.", "In meV per magnetic atom, the energy along a less that along b is made of +0.059 from spin–orbit coupling in second variation with smearing, −0.023 from removing the smearing and −0.013 from the dipolar fields between the atoms (without a sample's shape). Half the change in each element's spin–orbit energy is V −0.039, Ru +0.015, Ir +0.080. That splits what two elements cause together equally between them, and would add up to the first part if second order were exact.", "Orbital moments are means over a site's atoms, projected on orthogonalised (Löwdin) atomic orbitals, in second variation, and positive where parallel to the atom's spin.", "The dipolar part is summed over the spin density of the run without spin–orbit coupling. It leaves out each atom's field on itself, taking an atom to be all the points that lie nearest to it. With touching spheres as the atoms, it would be −0.0131 meV per magnetic atom, in place of −0.0129.", "In its projected form, r²SCAN sees the spin density only along the direction that is being tested, so a tilt of the spins away from that direction has no exchange field. Symmetry lets the spins cant when they lie along some of these directions. The projected form leaves out the energy of that canting, which can exceed the whole anisotropy, and reverse its sign.", "The finest k-mesh has 5,832 points. The directions' energies are summed on it by tetrahedra, which have no smearing but converge more slowly with the k-mesh. The density, the spin and orbital moments and the elements' shares have a Gaussian smearing of 0.1 eV. The PAW data and the cutoff, of 627 eV, are the defaults of the DFT code."]}, "run_times": {"this_property": ["r²SCAN single point (16 atoms, 216 k-points, spin-polarised): 42 s on 8 vCPUs (Intel Xeon).", "NumPy and SciPy, dipolar sum over the spin density: 9 s on 8 vCPUs (Intel Xeon).", "r²SCAN single point with force-theorem magnetic anisotropy, continued from the converged state, 2 runs (16 atoms, 216 k-points, spin-polarised): 21 min (1,728-point k-mesh for the non-self-consistent bands) and 41 min (5,832-point k-mesh for the non-self-consistent bands) on 8 vCPUs (Intel Xeon).", "Together these used 8.5 vCPU-hours."]}}